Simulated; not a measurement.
{"step": "Sc(cyclo[C(CH2)CHCHCHCH])* → Sc* + cyclo[C(CH2)CHCHCHCH]*", "face": "Al₃Sc(111)", "about": "Part of a network of reactions for the thermal atomic layer deposition of Al3Sc on itself. The slab was cut from the crystal at rev-vdW-DF2's lattice (a = 4.094 Å), and is 7.3 Å thick, with its lowest 50% of atoms held and Al and Sc outermost. In rev-vdW-DF2 it had the lowest surface energy of 9 endings of 5 low-index faces that aren't polar, each in its smallest cell, at chemical potentials midway between those of the film's equilibria with its two neighbouring solids. In rev-vdW-DF2's tests of this slab with Cl, CO and an adatom, a finer k-mesh than the energies' moved an energy of adsorption by up to 0.03 eV (2.3%), a wider cell (where the site was the same) by 0.04 eV (2.8%), and more held layers by 0.11 eV (7.6%), where the percentages are of those energies' mean size.", "method": "Plane-wave PAW DFT in our DFT code. rev-vdW-DF2 made the structures and vibrations, from starts that learned potentials proposed, and r²SCAN+rVV10, optB88-vdW and RPBE are single points on those structures. optB88-vdW is close kin to rev-vdW-DF2, so their agreement shows little, and RPBE has no dispersion, so it binds large fragments too weakly. A star marks what is adsorbed. Each fragment is alone in its cell on a clean face, where a film that grows is crowded and rough. Energies are electronic, with no zero-point energy unless they say so. The slab is Al48Sc16, with its lowest 32 atoms held, in a cell of 1.16 nm² by 25 Å, with a dipole correction. Its k-mesh is 2×2 shifted for structures and 3×3 shifted for energies, which are extrapolated from a Gaussian smearing of 0.2 eV. Each energy had a search for lower electronic states. rev-vdW-DF2's also tested for a magnet, and the other methods have spin only where it found one. Wavenumbers are with the slab held still, so by the reduced mass the stretch of a bond to one of its atoms is too low, by up to about half where that atom is much the lighter. Reactants and products are each at their lowest found, and apart, from runs that aren't among those timed here. Atoms count as bonded within 1.22 times the sum of their covalent radii plus 0.1 Å, and hollows of different stacking aren't told apart.", "search": "The learned potential PET-MAD began 32 scans, and refined the lowest, which it also tried at 24 other places. Another learned potential climbed from 32 copies of the lowest tops. DFT tried 4 of the lowest paths, and a lower one may exist. Moves between sites and conformers are taken to be faster than the step. One calculator jumped between all these structures, which is the likely cause of any warning on its trajectory's energy.", "known_errors": ["Against 15 barriers of small molecules on Ru, Rh, Ir and NiAl, derived from measurements (three are those of functionals that match molecular beams, one of them RPBE), the mean absolute error was 0.41 eV (46% of the mean size) in rev-vdW-DF2, 0.50 (55%) in r²SCAN+rVV10, 0.35 (39%) in optB88-vdW and 0.16 (18%) in RPBE. On average rev-vdW-DF2 put the 7 from the gas 0.56 eV (77%) too low, the 5 splittings on the surface 0.29 eV (31%) too low and the 3 recombinations 0.28 eV (22%) too high. In rev-vdW-DF2, 29 differences between them of over 0.2 eV (0.87 on average) were 58% off, and 86% had the right sign. So rev-vdW-DF2 missed our pass mark (0.2 eV and 25%, with differences under 50% off and 85% right in sign). RPBE met it. Trends between faces are barely tested. No measured case had a halogen, a precursor or a large ligand, or was on Mo or a silicide.", "In all 26 whole reactions that were checked against tabulated enthalpies (of metal halides, carbonyls and RuO₄), all four methods put the way from the gaseous precursor to the film too far uphill, by a mean 1.6 to 1.9 eV a molecule (47% to 57% of the mean size). Their spread doesn't show this error, and how it's shared among the steps is unknown.", "A random 162 steps were searched again on PET-MAD alone, about three times as hard and from another seed. In rev-vdW-DF2 its top was over 0.1 eV lower (about 14% of a typical barrier) in 24, and that much higher in 11. Only 10 of the lower ones were converged saddles that lead to the products, and those were at most 0.5 eV lower.", "As a test of the program alone, VASP made r²SCAN+rVV10 single points on the same structures for 1099 steps of smaller fragments without spin. Its barriers differed from our DFT code's by a mean 0.004 eV (0.6% of their mean size), and by at most 0.03."], "outcome": "The top is a saddle that was converged on DFT's forces, with a negative curvature along its mode. DFT relaxations from its two sides gave the structures before and after it. Those could stop at 0.05 eV/Å, so either may be a shelf and no true minimum. It's the highest point of a path of several stages, not all of which DFT followed.", "top_above_the_reactants_eV": {"rev-vdW-DF2": 1.93, "r²SCAN+rVV10": 2.31, "optB88-vdW": 1.94, "RPBE": 2.21, "range": "0.38 eV, 18% of their mean size (0.38 eV without RPBE)"}, "reaction_energy_eV": {"rev-vdW-DF2": 1.16, "r²SCAN+rVV10": 1.39, "optB88-vdW": 1.19, "RPBE": 1.44, "range": "0.28 eV, 22% of their mean size (0.23 eV without RPBE)", "signs": "agree"}, "rates": {"about": "By transition-state theory, at kT/h over the highest in free energy of the top and the two sides, with no tunnelling, diffusion or count of equivalent paths. Where two fragments meet, a constant is per site, and is to be multiplied by both coverages. The adsorbate's atoms vibrate harmonically on a rigid slab, with imaginary modes and those under 50 cm⁻¹ raised to that, which understates the entropy of what is loosely bound.", "°C": [200, 300, 400], "forward": {"rev-vdW-DF2_zero_point_change_to_the_top_eV": -0.02, "rev-vdW-DF2_prefactor_over_the_top_at_300_°C_per_s": "8.7e+12", "log10_rate_constant_per_s": {"rev-vdW-DF2": [-7.4, -3.8, -1.3], "r²SCAN+rVV10": [-11.5, -7.2, -4.2], "optB88-vdW": [-7.6, -4.0, -1.4], "RPBE": [-10.5, -6.3, -3.4], "range": [4.1, 3.4, 2.9], "range_without_RPBE": [4.1, 3.4, 2.9]}}, "backward": {"rev-vdW-DF2_zero_point_change_to_the_top_eV": -0.02, "rev-vdW-DF2_prefactor_over_the_top_at_300_°C_per_s": "6.2e+12", "log10_rate_constant_per_s": {"rev-vdW-DF2": [4.8, 6.2, 7.2], "r²SCAN+rVV10": [3.2, 4.9, 6.1], "optB88-vdW": [5.0, 6.4, 7.4], "RPBE": [4.7, 6.2, 7.2], "range": [1.8, 1.5, 1.3], "range_without_RPBE": [1.8, 1.5, 1.3]}}}, "in_rev-vdW-DF2": {"apart": {"Sc(cyclo[C(CH2)CHCHCHCH])*": "Sc to 3 Al and 1 Sc; C to 1 Al and 1 Sc; H to 1 Sc", "Sc*": "Sc to 3 Al", "cyclo[C(CH2)CHCHCHCH]*": "C to 1 Al; C to 1 Sc (×5)"}, "along_the_path": {"before": {"eV_against_the_top_on_the_structures_mesh": -0.72, "parting_Sc1–C12_Å": 2.34, "bonded": "Sc to 3 Al and 1 Sc; C to 1 Al; C to 1 Sc (×5)"}, "top": {"eV_against_the_top_on_the_structures_mesh": 0.0, "parting_Sc1–C12_Å": 4.13, "bonded": "Sc to 4 Al and 2 Sc; C to 1 Al; C to 1 Sc (×5)"}, "after": {"eV_against_the_top_on_the_structures_mesh": -0.54, "parting_Sc1–C12_Å": 5.55, "bonded": "Sc to 3 Al; C to 1 Al; C to 1 Sc (×5)"}}, "at_the_top": {"bonds_to_the_slab_Å": {"Sc1–Al(s)": [2.5, 3.23, 3.3, 3.42], "Sc1–Sc(s)": [3.45, 3.58], "C2–Al(s)": [2.1], "C5–Sc(s)": [2.54], "C6–Sc(s)": [2.52], "C8–Sc(s)": [2.53], "C10–Sc(s)": [2.51], "C12–Sc(s)": [2.5]}, "own_bonds_Å": {"C2–C5": 1.47, "C5–C6": 1.44, "C6–C8": 1.43, "C8–C10": 1.42, "C5–C12": 1.42, "C10–C12": 1.43}, "bader_charge_e": -0.52, "bader_charges_e": {"Sc1": 0.78, "C2": -0.53, "C5": -0.1, "C6": -0.24, "C8": -0.18, "C10": -0.16, "C12": -0.17}, "work_function_eV": {"clean": 4.43, "with_it": 3.6}, "d_band_centre_of_the_bonded_atoms_when_clean_eV": 1.95, "largest_move_of_a_slab_atom_Å": 0.58, "wavenumbers_cm-1": "51i 47 68 86 104 215 237 257 309 322 424 578 621 635 636 726 756 780 813 842 917 957 993 1014 1019 1046 1200 1212 1323 1357 1374 1395 1443 2958 3020 3068 3100 3108 3129", "structure_Å": "Sc1 0.00 0.00 1.90; C2 2.68 -4.83 2.18; H3 3.01 -3.86 2.58; H4 3.30 -5.63 2.60; C5 1.24 -5.06 2.37; C6 0.55 -6.31 2.23; H7 1.02 -7.29 2.31; C8 -0.86 -6.08 2.37; H9 -1.62 -6.84 2.48; C10 -1.05 -4.69 2.55; H11 -2.00 -4.19 2.76; C12 0.24 -4.07 2.55; H13 0.44 -3.02 2.75; Sc(s) -2.91 0.16 -0.18; Sc(s) 2.75 0.15 -0.17; Al(s) -0.10 0.13 -0.60; Al(s) 1.30 -2.25 -0.01; Al(s) -1.51 -2.27 0.04; Al(s) 1.34 2.62 0.16; Al(s) 2.91 -4.84 0.09; Sc(s) -0.12 -4.93 0.23"}}, "run_times": ["a search for a fragment's poses with the learned potential PET-MAD (77 atoms): 878 s on 16 vCPUs (AMD EPYC).", "a search for a step's saddles with the learned potential PET-MAD (77 atoms): 1,958 s on 16 vCPUs (AMD EPYC).", "rev-vdW-DF2 search for a saddle and its ends in our DFT code, with the learned potential PET-MAD choosing the steps, 2 runs (77 atoms): 327 to 848 s each on 16 vCPUs (AMD EPYC).", "rev-vdW-DF2 relaxation of a slab in our DFT code (64 atoms): 17 s on 16 vCPUs (AMD EPYC).", "rev-vdW-DF2 single point on a slab in our DFT code, with a search for lower electronic states, 3 runs (64 to 77 atoms): 14 to 203 s each on 16 vCPUs (AMD EPYC).", "r²SCAN+rVV10 single point on a slab in our DFT code, with a search for lower electronic states, 2 runs (64 to 77 atoms): 59 to 125 s each on 16 vCPUs (AMD EPYC).", "optB88-vdW single point on a slab in our DFT code, with a search for lower electronic states, 2 runs (64 to 77 atoms): 23 to 53 s each on 16 vCPUs (AMD EPYC).", "RPBE single point on a slab in our DFT code, with a search for lower electronic states, 2 runs (64 to 77 atoms): 12 to 35 s each on 16 vCPUs (AMD EPYC).", "searches for saddles and their ends with a learned potential, and not DFT (77 atoms): 22 s on one shared H100.", "rev-vdW-DF2 force constants of an adsorbate by finite differences in our DFT code, 3 runs (77 atoms): 222 to 419 s each on 16 vCPUs (AMD EPYC)."]}